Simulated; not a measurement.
{"formula": "PaS4I", "space_group": "P2_1/m", "property": "band gap", "method": {"name": "HSE06, without phonons or spin–orbit coupling, but for the values that name the coupling", "program": "dft", "known_error": "In our three tests on gaps that end in an empty f level, HSE06 without spin–orbit coupling lay 0 to 1.1 eV above the measured optical gap."}, "notes": ["HSE06's band edges were sought on its k-mesh, at points where the ground state's bands lie at or near their edges, and where its own levels pointed to a narrower gap. So a place that symmetry doesn't fix is usually taken from those bands, and is only rough.", "The change that spin–orbit coupling makes to the gap is from HSE06 made self-consistent with it.", "Coordinates of k are in the reciprocal axes of the conventional cell.", "The remaining notes are on the crystal's structure and ground state.", "Few compounds of Pa have been made, so a missing competing phase is likelier than usual."], "values": {"band_gap_eV": 1.78, "gap_type": "indirect", "valence_top_at": "zone-boundary point k = (0.5, 0, 0)", "conduction_bottom_at": "near k = (0.04, 0.39, 0)", "least_direct_gap_eV": 1.92, "least_direct_gap_at": "zone-boundary point k = (0.5, 0, 0)", "band_gap_with_spin_orbit_eV": 1.67, "least_direct_gap_with_spin_orbit_eV": 1.74}, "structure": {"cell": {"a": 7.41, "b": 7.529, "c": 7.165, "beta": 117.26}, "sites": [["Pa", "2e", 0.0601, 0.25, 0.0485], ["S", "4f", 0.0609, 0.518, 0.3017], ["S", "4f", 0.2359, 0.5156, 0.9299], ["I", "2e", 0.4881, 0.25, 0.3922]], "relaxed_in": "r²SCAN+rVV10", "starting_structure": "a calculated one from the Alexandria database"}, "ground_state": {"method": "r²SCAN+rVV10", "program": "dft", "energy_above_hull_meV_per_atom": 15, "band_gap_eV": 1.1, "band_gap_with_spin_orbit_eV": 0.95, "magnetic_order": "none"}, "run_times": {"this_property": ["HSE06 single point with band energies (12 atoms, 48 k-points, bands at 5 k-points): 1.8 min on 32 vCPUs (Intel Xeon).", "HSE06 single point with band energies (12 atoms, 20 k-points, bands at 3 k-points): 89 s on 16 vCPUs (Intel Xeon).", "HSE06+SOC single point with band energies (12 atoms, 20 k-points, bands at 3 k-points): 16 min on 16 vCPUs (Intel Xeon).", "Together these used 5.7 vCPU-hours."]}}